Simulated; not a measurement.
{"formula": "CsBr", "space_group": "Pm-3m", "property": "a first look at the mean thermal expansion and, from orthorhombic up, each axis's", "method": {"name": "quasi-harmonic phonons in a learned potential, starting from the crystal as relaxed in r²SCAN+rVV10", "program": "the learned potential PET-MAD", "settings": {"potential": "PET-MAD"}, "run_in": "PET-MAD", "by_quantity": ["bulk modulus: PET-MAD, Reuss's bound at 300 K, on a structure that the potential relaxed and DFT didn't", "Grüneisen parameter, linear thermal expansion: PET-MAD, quasi-harmonic to first order, on a structure that the potential relaxed and DFT didn't, at 300 K", "heat capacity: PET-MAD, quasi-harmonic to first order, at constant pressure, on a structure that the potential relaxed and DFT didn't, at 300 K"], "in_general": "The potential, not DFT, relaxes the crystal, whose phonons are calculated with it pulled and pushed. Grüneisen's relation gives the expansion, at the volume of 0 K. A potential's phonons can change erratically with strain. Which axis expands most is often wrong. The potential gives the forces and stresses. Our own scripts relax the crystal and take its compliance and force constants by finite differences, phonopy interpolates those, and the scripts sum over the modes.", "caveats": ["This first-order formula was chosen here over the full quasi-harmonic one because it matched measured expansions better, and this crystal may have been among those compared."]}, "structure": {"cell": {"a": 4.261}, "sites": [["Cs", "1a", 0, 0, 0], ["Br", "1b", 0.5, 0.5, 0.5]], "relaxed_in": "r²SCAN+rVV10", "starting_structure": "a measured one from the Crystallography Open Database"}, "values": {"mean_linear_thermal_expansion_at_300_K_by_a_learned_potential_in_10⁻⁶/K": 47.6, "mean_linear_thermal_expansion_from_300_to_1000_K_by_a_learned_potential_in_10⁻⁶/K": null, "mean_Grüneisen_parameter_at_300_K_by_a_learned_potential": 1.9, "thermal_pressure_coefficient_at_300_K_by_a_learned_potential_in_MPa/K": 1.91, "Reuss_bulk_modulus_at_300_K_by_a_learned_potential_in_GPa": "11.5 (and 13.7 at 0 K without vibrations)", "heat_capacity_at_constant_pressure_at_300_K_by_a_learned_potential_in_J/(K·mol_of_atoms)": 26.8, "thermal_expansion_along_a_at_300_K_by_a_learned_potential_in_10⁻⁶/K": 47.6, "thermal_expansion_along_b_at_300_K_by_a_learned_potential_in_10⁻⁶/K": 47.6, "thermal_expansion_along_c_at_300_K_by_a_learned_potential_in_10⁻⁶/K": 47.6}, "notes_on_the_results": {"notes": ["Thermal expansion, quasi-harmonic to first order, in the learned potential PET-MAD, which learned r²SCAN. The potential itself relaxed the crystal, to 40.34 Å³ per atom, and every value here is for that structure, which DFT didn't relax. The phonons are on a dense mesh, with the crystal pulled and pushed a little. It leaves out electrons, spins, defects, melting and other changes of phase, and any anharmonicity beyond the modes' shift with strain.", "At 300 K the mean linear coefficient is 47.6 × 10⁻⁶/K. The mean coefficient is 44.8 at 100 K and 47.2 at 200 K. By 400 K its mean length has changed by over 1.7%, beyond which this first-order theory isn't trusted. At face value, and if the crystal stays solid, it gives an average of 47.9 from 300 to 1000 K, which isn't counted as a result. The modes and the stiffness are kept as at 0 K, so a real crystal's coefficient usually rises further when hot.", "At 300 K the coefficient is the mean Grüneisen parameter, 1.90, times the heat capacity, 1.01 J/(K cm³), over three times the bulk modulus, 13.4 GPa by Reuss's bound, all at the volume that zero-point motion gives at 0 K. The first two multiply to the thermal pressure coefficient, by which the pressure rises at fixed volume: 1.91 MPa/K.", "The lowest third of the modes, at 41 cm⁻¹ on average and with 84% of their kinetic energy on Cs, have a Grüneisen parameter of 1.79, and add 15.1 × 10⁻⁶/K to the mean coefficient. For the middle third (61 cm⁻¹, 52% on Br) those are 1.95 and 16.3, and for the highest (82 cm⁻¹, 81% on Br) 1.95 and 16.2.", "Zero-point motion changes the static crystal's volume by +0.63%, and warming to 300 K by a further +3.79%. That takes the bulk modulus from the static crystal's 13.7 GPa to 11.5. The heat capacity at 300 K is 24.7 J/(K·mol of atoms) at constant volume, and 26.8 at constant pressure."]}, "run_times": {"this_calculation": ["The learned potential PET-MAD, relaxation (2 atoms): 12 s on 4 vCPUs (AMD EPYC).", "The learned potential PET-MAD, relaxation, and quasi-harmonic phonons in supercells (2-atom unit cell): 23 s on 4 vCPUs (AMD EPYC).", "Together these used 2.3 vCPU-minutes."]}}